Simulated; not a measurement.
{"material": "amorphous SiO₂/largely crystalline HfO₂ with an oxide layer of 50% Sm and 50% Te", "family": "dipole layers between amorphous silica and largely crystalline hafnia", "design": {"dopant": "Sm", "codopant": "Te", "share": 50}, "added_cations_1e14_per_cm2": {"Sm": 3.63, "Te": 3.63}, "method": "Learned potentials made this structure. NEP89 quenched the two films, and PET-MAD relaxed them, and then, with every mass set to 25 u, melted the middle of the stack at 5000 K, held it at 3200 K for 4.5 ps, cooled it to 1400 K in 9 ps and then to 100 K, and relaxed it. r²SCAN in our DFT code at 500 eV (PAW, Γ point, dipole correction) then relaxed it for up to 12 steps, towards 0.12 eV/Å. Atoms tagged 0 stayed where the potentials put them, and those tagged 2 moved as one body. The undoped stacks' and crystalline oxides' values were calculated beforehand in our DFT code, with the same PAW files. A threshold shift is the vacuum step of a blank, which is the same stack with a layer of HfO₂, less this stack's. The learned potential is poor for open 4f shells, so it melted Y in place of Sm, and only the DFT relaxation tells the two apart. There Sm is trivalent, with its 4f electrons held in the core, so their levels are left out of the gap.", "check_against_measurements": "This method missed its check: for six elements, differences between mean shifts were 0.32 V off, where 0.25 was allowed and predicting no change gives 0.44. That supports a large change's direction, and not its size. The other quantities are unchecked. No measured shift was compared for Sm. No measured shift was compared for Te.", "limits": "There is no silicon channel, gate metal or fixed charge, and the layer was put at the interface by hand. The potentials have no explicit long-range electrostatics. PET-MAD's energies favour large dipoles more than r²SCAN's do, so it probably exaggerates differences between layers. The slab's free faces can set its gap. The melt's height is fixed by an assumed volume for each oxide, which the added thickness mostly repeats.", "note": "This is one small glass. Its step scatters from glass to glass by 0.6 to 1.2 V, depending on the layer, so only the mean of many is a prediction. A state's shares are as our DFT code divides it among the atoms, and another division would give other shares.", "caution": "Some of these results are doubtful; see the notes after them.", "zero_of_the_shifts": "The blank only adds HfO₂ to HfO₂, which should shift nothing, yet its vacuum step lies 0.26 ± 0.05 V from that of the stack with no layer, for an unknown cause. So the zero of these shifts is unsure by about that much, and those from the blank were mostly more negative than the measured ones.", "threshold_shift_of_all_cells_V": {"mean": -0.492, "standard_error": 0.078, "cells": 128, "mean_from_the_stack_with_no_layer": -0.228}, "r2SCAN": {"vacuum_step_hafnia_less_silica_eV": -0.139, "slab_gap_eV": 2.504, "highest_filled_state_shares": {"O": 0.95, "Si": 0.0, "Hf": 0.05, "Sm": 0.0, "Te": 0.0}, "lowest_empty_state_shares": {"O": 0.43, "Si": 0.04, "Hf": 0.0, "Sm": 0.0, "Te": 0.53}, "threshold_shift_V": -1.256, "largest_force_left_eV_per_angstrom": 0.104, "dopants": {"Sm": {"effective_coordination_number": 5.56, "oxygen_bond_angstrom": 2.329, "share_of_its_oxygens_on_Si": 0.35, "share_of_its_oxygens_on_Hf": 0.74}, "Te": {"effective_coordination_number": 3.24, "oxygen_bond_angstrom": 1.915, "share_of_its_oxygens_on_Si": 0.5, "share_of_its_oxygens_on_Hf": 0.5}}, "Si_O_Si_bridges": 39, "oxygens_on_one_Si": 18, "O_O_bonds": 0}, "structure_from_the_learned_potentials": {"cell_angstrom": [10.5, 10.5, 30.0], "elements": "O O Si O Si O O O O O Si Si O O O O O O O Si O O Si O O O O O Si O O O O Si O Si O Si O O Si O O O Si O O O Si O Si Si Si Si Si O O O O O O O O O Si Si Si Si O Si O Si O O O Hf O O O O O O O Hf Hf O O O O O Hf Hf O O O O O O Hf Hf O O Hf O Hf O O Hf Hf O Hf Hf O O Hf O Hf O O Hf O O O O O O Hf O Hf O O Hf O O O Hf O Hf Hf O O Hf Hf O Sm O Te Te Sm O O O Te O O O O O O O Sm O Te O Sm O", "tags": "1110110010000111110001001100101010111010100110110100000000110000011111112122121211122221112122111121111112211221122212222121222211221112112221121111111111111111111111", "positions_angstrom": [[6.197, 2.155, 16.878], [10.173, 4.283, 9.574], [2.092, 0.593, 9.625], [2.556, 7.418, 8.866], [1.378, 1.962, 12.056], [8.047, 9.729, 15.228], [2.048, 0.667, 8.039], [3.734, 3.728, 6.105], [1.812, 9.556, 9.996], [0.396, 8.59, 7.821], [4.088, 7.032, 8.515], [5.14, 9.681, 6.986], [4.251, 5.845, 7.428], [3.763, 0.06, 17.56], [4.902, 7.776, 12.156], [10.342, 0.878, 15.342], [1.431, 5.72, 12.349], [2.356, 3.242, 11.898], [7.866, 5.01, 7.716], [4.957, 4.532, 6.789], [5.914, 10.472, 8.188], [8.209, 0.022, 9.538], [1.022, 4.642, 8.679], [4.654, 8.32, 7.725], [6.373, 1.551, 10.586], [6.371, 8.916, 10.347], [7.579, 8.41, 8.017], [7.849, 2.363, 8.455], [9.674, 1.861, 14.256], [9.134, 9.117, 5.944], [0.183, 2.272, 13.05], [1.551, 3.405, 7.767], [7.457, 4.282, 10.051], [1.189, 8.236, 9.169], [6.044, 0.945, 14.344], [2.391, 4.841, 11.452], [0.229, 7.498, 10.213], [7.139, 3.821, 8.535], [3.964, 2.139, 15.61], [9.204, 5.132, 5.573], [5.118, 6.287, 11.414], [6.347, 9.361, 5.911], [3.873, 10.435, 6.313], [2.144, 4.913, 9.825], [7.368, 0.036, 14.037], [7.524, 7.031, 5.83], [9.096, 4.813, 12.009], [1.068, 1.481, 10.525], [2.306, 0.413, 6.455], [3.627, 1.177, 9.963], [7.704, 5.474, 6.168], [7.001, 9.549, 9.011], [0.225, 5.644, 5.961], [2.143, 3.384, 6.225], [7.676, 8.526, 6.391], [5.615, 3.677, 8.006], [6.231, 4.824, 5.761], [2.024, 1.841, 5.722], [4.968, 6.605, 9.81], [8.902, 2.344, 10.849], [0.423, 7.21, 5.505], [0.58, 5.734, 7.554], [1.295, 9.807, 5.789], [1.266, 4.502, 5.396], [0.193, 8.676, 6.229], [5.808, 9.069, 11.839], [8.975, 3.993, 10.646], [7.894, 1.562, 9.869], [8.441, 1.124, 13.497], [4.924, 9.492, 17.36], [5.981, 3.609, 14.802], [5.557, 2.135, 15.333], [9.237, 6.872, 22.769], [8.977, 6.593, 14.189], [7.487, 9.624, 24.543], [5.74, 8.336, 24.163], [3.643, 8.584, 19.902], [2.241, 4.352, 22.58], [5.731, 5.564, 18.554], [3.991, 1.942, 24.602], [7.701, 2.784, 20.101], [9.267, 0.254, 18.785], [0.271, 3.208, 20.071], [9.243, 3.093, 24.168], [0.489, 0.508, 23.069], [5.745, 4.344, 22.583], [0.493, 1.942, 24.596], [0.839, 8.541, 20.191], [1.26, 2.473, 17.23], [7.706, 5.615, 20.926], [9.238, 8.336, 24.162], [0.366, 6.774, 19.425], [3.984, 9.626, 24.537], [7.488, 7.184, 24.59], [9.144, 2.606, 17.758], [7.633, 4.728, 16.639], [2.375, 1.707, 19.496], [3.862, 5.572, 20.903], [7.489, 5.753, 23.063], [5.564, 9.494, 20.515], [7.44, 10.408, 20.773], [0.404, 8.9, 13.019], [4.109, 6.689, 19.327], [4.08, 0.321, 20.964], [2.29, 10.113, 20.186], [3.986, 7.186, 24.589], [3.989, 4.381, 24.535], [8.995, 4.12, 20.53], [0.335, 1.656, 18.835], [0.484, 9.627, 24.534], [3.987, 5.755, 23.063], [7.439, 6.586, 19.124], [5.966, 7.612, 20.056], [7.493, 1.94, 24.604], [3.99, 0.508, 23.075], [0.491, 4.383, 24.531], [0.645, 9.881, 16.351], [5.743, 9.594, 22.585], [2.24, 6.874, 22.765], [5.743, 3.09, 24.17], [2.242, 1.622, 22.781], [0.453, 0.454, 20.867], [5.739, 6.868, 22.773], [2.161, 6.039, 18.85], [2.236, 9.598, 22.579], [9.241, 4.347, 22.58], [2.242, 3.094, 24.165], [5.742, 1.619, 22.788], [3.137, 1.966, 17.471], [10.183, 8.223, 16.486], [9.24, 1.622, 22.784], [7.49, 0.505, 23.076], [0.429, 5.621, 20.951], [7.547, 7.469, 17.37], [4.37, 7.892, 17.447], [2.238, 8.338, 24.159], [4.069, 3.53, 18.229], [5.56, 4.295, 17.04], [0.488, 5.757, 23.058], [7.494, 4.38, 24.538], [9.233, 9.597, 22.583], [9.398, 9.602, 20.442], [8.342, 7.829, 15.664], [0.489, 7.187, 24.585], [7.382, 1.318, 18.642], [8.986, 7.824, 19.704], [4.7, 1.606, 11.45], [4.715, 7.371, 15.458], [7.477, 5.012, 13.783], [6.984, 9.451, 12.868], [6.004, 9.948, 18.507], [2.168, 9.546, 15.078], [9.418, 4.167, 16.767], [6.465, 6.901, 14.893], [2.307, 0.762, 12.725], [5.466, 9.265, 15.841], [4.712, 10.29, 11.956], [4.404, 5.584, 16.111], [1.28, 10.306, 18.173], [6.438, 5.721, 12.066], [2.346, 4.049, 20.311], [9.109, 3.258, 14.922], [2.175, 9.344, 13.193], [3.921, 5.254, 11.751], [10.177, 6.818, 12.194], [9.29, 5.338, 18.746]]}, "structure_after_r2SCAN": {"cell_angstrom": [10.5, 10.5, 30.0], "elements": "O O Si O Si O O O O O Si Si O O O O O O O Si O O Si O O O O O Si O O O O Si O Si O Si O O Si O O O Si O O O Si O Si Si Si Si Si O O O O O O O O O Si Si Si Si O Si O Si O O O Hf O O O O O O O Hf Hf O O O O O Hf Hf O O O O O O Hf Hf O O Hf O Hf O O Hf Hf O Hf Hf O O Hf O Hf O O Hf O O O O O O Hf O Hf O O Hf O O O Hf O Hf Hf O O Hf Hf O Sm O Te Te Sm O O O Te O O O O O O O Sm O Te O Sm O", "tags": "1110110010000111110001001100101010111010100110110100000000110000011111112122121211122221112122111121111112211221122212222121222211221112112221121111111111111111111111", "positions_angstrom": [[6.05, 2.137, 16.653], [10.175, 4.26, 9.542], [2.116, 0.596, 9.62], [2.556, 7.418, 8.866], [1.401, 1.983, 12.014], [7.929, 9.848, 15.218], [2.048, 0.667, 8.039], [3.734, 3.728, 6.105], [1.811, 9.56, 9.994], [0.396, 8.59, 7.821], [4.088, 7.032, 8.515], [5.14, 9.681, 6.986], [4.251, 5.845, 7.428], [3.707, 0.018, 17.291], [4.867, 7.745, 12.115], [10.333, 0.789, 15.19], [1.575, 5.836, 12.327], [2.343, 3.285, 11.893], [7.866, 5.01, 7.716], [4.957, 4.532, 6.789], [5.914, 10.472, 8.188], [8.204, 0.015, 9.542], [1.022, 4.642, 8.679], [4.654, 8.32, 7.725], [6.364, 1.546, 10.578], [6.377, 8.872, 10.321], [7.579, 8.41, 8.017], [7.849, 2.363, 8.455], [9.658, 1.803, 14.147], [9.134, 9.117, 5.944], [0.192, 2.258, 12.984], [1.551, 3.405, 7.767], [7.472, 4.271, 10.048], [1.189, 8.236, 9.169], [6.0, 1.012, 14.083], [2.452, 4.867, 11.436], [0.212, 7.481, 10.157], [7.139, 3.821, 8.535], [3.838, 2.076, 15.322], [9.204, 5.132, 5.573], [5.164, 6.274, 11.367], [6.347, 9.361, 5.911], [3.873, 10.435, 6.313], [2.148, 4.926, 9.815], [7.326, 0.062, 13.933], [7.524, 7.031, 5.83], [9.165, 4.759, 11.991], [1.095, 1.515, 10.479], [2.306, 0.413, 6.455], [3.653, 1.152, 9.952], [7.704, 5.474, 6.168], [7.001, 9.549, 9.011], [0.225, 5.644, 5.961], [2.143, 3.384, 6.225], [7.676, 8.526, 6.391], [5.615, 3.677, 8.006], [6.231, 4.824, 5.761], [2.024, 1.841, 5.722], [4.986, 6.599, 9.776], [8.912, 2.326, 10.826], [0.423, 7.21, 5.505], [0.58, 5.734, 7.554], [1.295, 9.807, 5.789], [1.266, 4.502, 5.396], [0.193, 8.676, 6.229], [5.799, 9.022, 11.805], [8.995, 3.966, 10.625], [7.884, 1.554, 9.869], [8.443, 1.075, 13.343], [4.897, 9.482, 17.114], [5.84, 3.631, 14.635], [5.428, 2.141, 15.113], [9.284, 6.843, 22.566], [8.985, 6.616, 14.2], [7.535, 9.596, 24.34], [5.787, 8.307, 23.96], [3.674, 8.576, 19.674], [2.289, 4.323, 22.376], [5.756, 5.556, 18.338], [4.038, 1.913, 24.399], [7.74, 2.762, 19.966], [9.3, 0.202, 18.58], [0.291, 3.156, 19.843], [9.291, 3.064, 23.964], [0.536, 0.479, 22.866], [5.792, 4.315, 22.38], [0.54, 1.913, 24.393], [0.862, 8.488, 20.085], [1.253, 2.322, 16.984], [7.757, 5.584, 20.722], [9.285, 8.308, 23.958], [0.405, 6.767, 19.248], [4.032, 9.597, 24.334], [7.536, 7.155, 24.387], [9.169, 2.608, 17.584], [7.628, 4.679, 16.435], [2.406, 1.638, 19.256], [3.927, 5.604, 20.699], [7.536, 5.724, 22.86], [5.589, 9.472, 20.317], [7.47, 10.365, 20.548], [0.39, 9.022, 12.931], [4.132, 6.688, 19.117], [4.118, 0.302, 20.758], [2.317, 10.069, 20.024], [4.034, 7.157, 24.386], [4.036, 4.352, 24.332], [9.054, 4.082, 20.35], [0.347, 1.589, 18.646], [0.532, 9.598, 24.331], [4.035, 5.726, 22.86], [7.45, 6.564, 18.975], [5.992, 7.593, 19.87], [7.54, 1.911, 24.401], [4.037, 0.479, 22.872], [0.538, 4.354, 24.328], [0.717, 9.855, 16.207], [5.79, 9.566, 22.382], [2.287, 6.845, 22.562], [5.791, 3.061, 23.967], [2.289, 1.593, 22.578], [0.474, 0.432, 20.662], [5.786, 6.839, 22.57], [2.195, 6.059, 18.627], [2.284, 9.569, 22.376], [9.289, 4.318, 22.377], [2.289, 3.065, 23.962], [5.79, 1.59, 22.585], [3.142, 1.932, 17.242], [10.168, 8.264, 16.307], [9.287, 1.594, 22.58], [7.538, 0.476, 22.873], [0.466, 5.574, 20.734], [7.535, 7.505, 17.242], [4.376, 7.874, 17.208], [2.285, 8.309, 23.956], [4.025, 3.547, 17.988], [5.512, 4.314, 16.829], [0.536, 5.728, 22.854], [7.541, 4.352, 24.335], [9.28, 9.568, 22.38], [9.431, 9.561, 20.25], [8.29, 7.92, 15.562], [0.537, 7.158, 24.382], [7.368, 1.297, 18.436], [9.027, 7.792, 19.486], [4.703, 1.563, 11.46], [4.654, 7.358, 15.248], [7.514, 4.958, 13.747], [6.986, 9.4, 12.821], [5.952, 9.914, 18.282], [2.23, 9.498, 14.914], [9.426, 4.177, 16.623], [6.43, 6.908, 14.803], [2.355, 0.78, 12.639], [5.38, 9.277, 15.572], [4.71, 10.242, 11.894], [4.336, 5.59, 15.926], [1.288, 10.188, 18.057], [6.54, 5.822, 11.963], [2.426, 3.977, 20.089], [9.069, 3.174, 14.817], [2.183, 9.347, 13.044], [4.023, 5.174, 11.683], [10.178, 6.854, 12.199], [9.314, 5.288, 18.518]]}, "notes_on_the_results": {"known_limit": "Where our DFT code holds a lanthanide's 4f shell in the core, it uses pslibrary's PAW files with an added f projector. That projector was set by agreement with VASP, so a repeat in VASP isn't wholly independent. "}, "run_times": ["melt and quench of 2 cells with the learned potential PET-MAD, 64 runs (166 atoms): 2,149 to 7,914 s each on 4 vCPUs (AMD EPYC, Intel Xeon).", "r²SCAN relaxation in our DFT code, 128 runs (166 atoms): 129 to 959 s each on 16 vCPUs (AMD EPYC, Intel Xeon).", "HSE06 single point in our DFT code, 4 runs (166 atoms): 522 to 1,186 s each on 16 vCPUs (AMD EPYC, Intel Xeon)."]}